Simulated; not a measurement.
{"formula": "LaPt2Al2", "space_group": "I4/mmm", "property": "optical response and colour of a metal", "method": {"name": "r²SCAN", "program": "dft", "known_error": "In our tests on 21 metals, its reflectance near 633 nm missed the measured one by 4 percentage points in the median, but by 19 to 28 in copper, TiN and AuAl₂, and in an earlier test by 38 in VN."}, "notes": ["The spectrum is that of independent particles, without local fields or spin–orbit coupling. The free electrons' damping isn't calculated, but taken as 0.1 eV. The transitions between bands are smeared by 0.1 eV, and their lifetimes, which would smooth peaks and dips, are left out.", "A reflectance is a flat surface's at normal incidence, and the colour is that of its mirror reflection in daylight. They and ε are means over polarisations. The film is free-standing and has that mean ε, and the sunlight is AM1.5G. The sphere is far smaller than the wavelength, and a value for a range is a mean over photon energy. The dip is the lowest clear local minimum from 390 to 750 nm, and its place is only rough.", "r²SCAN misplaces the f levels of La, so the transitions from or to them are unreliable.", "The lowest plasmon is taken as the first energy at which ε₁ rises through zero with an ε₂ under 2, or under 5 if that zero is sharp. The strongest peak of energy loss can lie far higher. Over 8 eV ε₁ often grazes zero, so the plasmon can be many eV wide, and another zero could have counted. Its energy hasn't been tested against measurement."], "values": {"unscreened_plasma_energy_of_free_electrons_eV": 5.73, "least_unscreened_plasma_energy_over_polarisations_eV": 4.04, "polarisation_of_plasmon_and_onset": "across c", "lowest_plasmon_eV": 14.08, "interband_onset_eV": null, "reflectance_percent": {"450 nm": 38, "550 nm": 58, "633 nm": 70, "650 nm": 71}, "permittivity_at_633_nm": {"ε1": -11, "ε2": 11}, "dip_in_reflectance": {"wavelength_nm": 430, "reflectance_percent": 38}, "interband_ε2": {"0.5 eV": 66, "0.75 eV": 36, "1 eV": 24, "1.25 eV": 22, "1.5 eV": 24, "2 eV": 9.5, "3 eV": 9.3, "5 eV": 6.7}, "plasmonic_quality_−ε1/ε2_at_633_nm": 1.1, "colour_CIELAB": {"L*": 81, "a*": 5, "b*": 21, "C*": 21}, "sunlight_absorbed_by_an_opaque_piece_percent": 34, "daylight_through_a_10_nm_film_percent": 43, "width_of_hyperbolic_range_eV": 0.0, "absorption_of_a_small_sphere_in_water_um2_per_um3": {"400 to 700 nm": 26, "700 to 1350 nm": 4.5}, "mean_interband_ε2_from_800_to_2500_nm": 31}, "structure": {"cell": {"a": 4.192, "c": 11.205}, "sites": [["La", "2a", 0, 0, 0], ["Pt", "4e", 0, 0, 0.3766], ["Al", "4d", 0, 0.5, 0.25]], "relaxed_in": "r²SCAN", "starting_structure": "a calculated one from the Alexandria database"}, "ground_state": {"method": "r²SCAN", "program": "dft", "energy_above_hull_meV_per_atom": 0, "magnetic_order": "none"}, "notes_on_the_results": {"notes": ["The free electrons' plasma energy is 5.73 eV (6.4 across c and 4.0 along c). The plasmon is given for light polarised across c, where the crystal conducts best. That polarisation's ε₁ first rises through zero at 2.61 eV, but with an ε₂ of 6.3 that is too damped to count as a plasmon. The lowest zero that is sharp, or has little loss, is the plasmon at 14.08 eV.", "Up to 8 eV, the mean ε₂ of the transitions between bands has a local peak of 12 at 3.4 eV. For light polarised across c, the ε₂ of the transitions between bands is already over 1 at 0.3 eV, the lowest energy that is looked at, so no onset is given. A clear window, in which it stays under 1 just above the plasmon, is looked for only where the plasmon lies under 5 eV.", "At 633 nm, depending on the polarisation, it reflects 69% across c and 73% along c, a contrast of 5 points by the unrounded values.", "Between 0.5 and 5 eV, a small sphere of it in water absorbs with its most prominent peak at 2.43 eV, where its cross-section for each volume is 37 μm² per μm³ and ε is −2.8 + 6.0i. By 5 eV that cross-section has risen further, to 62. The sphere's plasmon needs ε₁ near −3.5 and a small ε₂.", "From 2.98 eV to 3.50 eV, ε₁ is negative for one polarisation and positive for another, and that is the widest of several such stretches. But to count as hyperbolic it has to be larger in size than ε₂ in both, and no such range is 0.05 eV wide. Within that stretch it comes nearest at 3.29 eV, where ε is 2.9 + 11i across c and −3.1 + 12i along c."]}, "run_times": {"this_property": ["r²SCAN single point with independent-particle optics (5 atoms, 576 k-points, 51 empty bands, k·p interpolation between the k-points): 5.2 min on 4 vCPUs (AMD EPYC)."]}}